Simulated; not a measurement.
{"film": "amorphous In–Ga oxide (In:Ga = 1:1)", "defect": "one added H", "method": "Plane-wave PAW DFT in VASP 6.6.1, with the potentials In_d, Ga_d_GW, Zn, O and H, at 450 eV, in a periodic amorphous cell of about 72 metal atoms, made self-consistent at the one k-point (¼, ¼, ¼). Each run begins with a rough one in PBEsol, which in a charged cell gives a BRMIX warning, as it starts from neutral atoms. Every run is a single point at a structure that r²SCAN relaxed in our DFT code, in a cell that a learned potential had quenched. A defect's structure is a minimum from a search about one site. It needn't be the lowest there, nor its charge the stable one. The cell has one defect for about 100 O, and a uniform background cancels any charge. Its O are matched to the perfect film's by the least movement, which also names any vacant site, and a distance from the defect is from the nearest of that site and its H. r²SCAN and LAK are meta-GGAs, and HSE06 is a screened hybrid. A shift is a core electron's binding energy, as XPS sees it, less its element's mean in the perfect cell. An initial-state shift has no hole, and is that of the depth of r²SCAN's 1s level, for the metals too. A shift with the hole comes from the cost in total energy of taking an electron from one atom's O 1s, In 3d, Ga 2p or Zn 2p shell and out of the cell, while the valence electrons relax, without spin, and the atoms and the other core electrons are held. That cost less the 1s level's depth is set against its mean over eight O, or two atoms of that metal, drawn at random from the perfect cell, and the difference is added to the initial-state shift. A defect's cell is aligned with the perfect one on the levels of the half of the atoms that lie furthest from the defect. The atoms described are any hydroxyl's O, the nearest metal to any H on metal and, where electrons are trapped, the nearby metal or pair of metals whose spheres gain most s electrons in r²SCAN. Beside an H, those must also match the metals that hold the electrons in our DFT code. If that leaves no O or no metal, the most changed one is added, which is that within 4 Å whose 1s level the defect moves most, up or down. In, Ga and Zn count as bonded to O within 2.65, 2.35 and 2.5 Å, and to H within 2.45, 2.2 and 2.25, and H to O within 1.3.", "film's_making": "The film is modelled by 8 cubic, periodic and stoichiometric cells of 180 atoms, with no surface and no hydrogen of their own. A learned potential cooled each from a melt, at 10 K/ps from 1,900 to 700 K, at no pressure. r²SCAN relaxed the cells to zero pressure, though a cube keeps a shear stress of about 1 GPa, and aged them: it put a vacancy (neutral, and +2) or a proton at each O, or a hydride beside each metal atom, relaxed, undid that and relaxed again, and kept any form that was over 0.04 eV lower with no O–O or metal–metal bond. A wider search can still find lower ones. A sputtered or ALD film isn't made so, and its structure may differ.", "known_errors": "An initial-state shift can have the wrong sign beside a defect: in our first 450 or so defects, r²SCAN's hole added 0.4 to 1.0 eV at a hydroxyl, and took 0.3 to 1.0 eV from a metal with trapped electrons, 0.2 ± 0.1 from a hydride's metal and 0.1 ± 0.2 from an O beside a vacancy. Beside a charged defect that was alone, with no free carriers, the shifts would be roughly 0.2 eV higher for each positive charge and lower for each negative one, which can be 100% of them, and that isn't added. The few drawn atoms leave the zero of the shifts with a hole unsure by about 0.04 eV, or 8% of a shift of 0.5 eV. In five defects' cells, a cutoff of 600 eV or four k-points moved r²SCAN's shifts by at most 0.01 eV, or 2% of their mean size. Between gases, such shifts were within about 5% of those of PySCF with all electrons, though each metal had only two or three gases. No larger cell was tried, and no second code has repeated a film.", "lab_check": "Against hydroxyls' measured O 1s shifts in eight crystalline hydroxides and oxyhydroxides, r²SCAN's were 14% (0.16 eV) off on average, mostly too small, which passes our bar of 25%. LAK's and HSE06's were 12% off. In amorphous InGaZnO₄, ZnGa₂O₄ and ZnAl₂O₄, seven separations of O 1s from a metal's line, less the same in that metal's own oxide, were 92% (0.23 eV) off in r²SCAN, which misses that bar, though the sources themselves scatter by 0.1 to 0.3 eV. The shifts of metal–metal bonds in GaSe and InSe had the right sign and were 33% too small, but are too few for a test. No shift at a vacancy or a hydride was checked.", "series": "XPS shifts: added H atoms in amorphous In–Ga oxide (In:Ga = 1:1)", "cell": {"name": "cell 1, site 124", "atoms_with_no_defect": "In36 Ga36 O108", "side_Å": 13.14, "film's_density_g/cm³": 6.02}, "charge": "−1", "hydrogen_is": "H on metal", "atoms_within_4_Å_of_the_defect_or_described_below,_by_their_numbers_in_this_cell,_xyz_in_Å": "H 180: 0.00 0.00 0.00; Ga 36: 1.47 -0.48 0.01; In 9: -1.66 -0.46 -0.84; O 176: -1.54 1.55 -0.55; O 148: 0.39 1.06 2.16; O 124: 1.38 -1.95 1.16; O 154: -0.85 -2.40 -0.87; O 81: 1.93 -1.01 -1.69; O 179: 2.66 0.92 0.18; In 14: -1.30 2.39 1.40; O 178: 1.20 2.24 -1.82; Ga 43: -0.44 2.83 -1.32; Ga 51: -0.02 -3.15 0.60; O 130: -1.83 -0.72 -2.86; O 165: -1.52 -2.49 1.91; O 77: -2.69 0.94 2.09; Ga 70: 0.76 -0.20 3.50; O 116: -3.47 -1.00 0.10; In 10: 2.29 2.09 1.99; O 126: -0.48 3.87 0.17", "about_this_form": ["This form came from a search for H on metal, which usually isn't the lowest at this charge: in r²SCAN a hydroxyl beside a metal–metal bond is often lower."], "atoms": [{"line": "O 1s of atom 176", "is": "the most changed O within 4 Å", "neighbours_(and_how_many_O_each_metal_has)": "Ga at 1.85 Å (4 O), In at 2.04 Å (4 O), In at 2.14 Å (6 O); H at 2.26 Å", "from_the_defect_Å": 2.26, "in_the_perfect_film": "Ga at 1.92 Å (4 O), Ga at 2.05 Å (5 O), In at 2.07 Å (5 O), In at 2.32 Å (6 O)", "moved_from_there_Å": 1.22, "initial-state_shift_in_r²SCAN_eV": -0.34, "of_which_the_change_from_the_perfect_film_eV": -1.31, "shift_with_the_hole_eV": {"r²SCAN": -0.29, "LAK": -0.33, "HSE06": -0.29}}, {"line": "Ga 2p of atom 36", "is": "the nearest metal to an H on metal", "neighbours": "O at 1.84, 1.84 and 1.87 Å; H at 1.55 Å; nearest metal Ga at 3.11 Å", "from_the_defect_Å": 1.55, "in_the_perfect_film": "O at 1.88, 1.92, 1.92, 2.05 and 2.13 Å; nearest metal In at 3.19 Å", "moved_from_there_Å": 0.5, "initial-state_shift_in_r²SCAN_eV": -0.05, "of_which_the_change_from_the_perfect_film_eV": -0.45, "shift_with_the_hole_eV": {"r²SCAN": -0.25, "LAK": -0.26, "HSE06": -0.27}}], "other_atoms_within_4_Å": {"columns": "the atom (and its neighbours), its distance from the defect in Å, its initial-state shift in r²SCAN, and the change in that from the perfect film, in eV", "rows": ["In 9 (4 O and 1 H, was 5 O) 1.92 -0.25 -0.48", "O 148 (In2Ga, was In2Ga2) 2.44 -0.40 -0.51", "O 124 (InGa2) 2.66 0.05 -0.21", "O 154 (In2Ga) 2.69 -0.66 -0.21", "O 81 (InGa2) 2.76 0.07 0.10", "O 179 (InGa3) 2.81 -0.02 0.01", "In 14 (6 O) 3.06 -0.52 -0.65", "O 178 (InGa2) 3.12 0.50 0.08", "Ga 43 (4 O) 3.15 0.01 -0.43", "Ga 51 (5 O, was 4 O) 3.21 -0.07 -0.14", "O 130 (In2Ga) 3.47 -0.64 -0.17", "O 165 (InGa2, was In2Ga) 3.49 -0.65 -0.09", "O 77 (In4) 3.53 -0.21 -0.37", "Ga 70 (4 O) 3.58 0.07 -0.07", "O 116 (In3Ga) 3.62 0.21 -0.24", "In 10 (6 O) 3.69 -0.27 -0.10", "O 126 (In2Ga) 3.91 -0.52 -0.61"]}, "initial-state_shifts_in_r²SCAN_of_the_cell's_108_O": {"mean_change_from_the_perfect_film_of_the_12_within_4_Å_eV": -0.3, "greatest_eV": {"here": 0.82, "at_the_same_sites_in_the_perfect_film": 0.97}, "number_over_+0.8_eV": {"here": 1, "at_the_same_sites_in_the_perfect_film": 2}}, "rough_addition_to_the_shifts_beside_the_defect_if_it_were_alone,_with_no_background_or_free_carriers,_as_a_point_charge_in_the_film's_calculated_static_permittivity_eV": -0.2, "mean_seconds_for_one_hole_on_16_vCPUs,_with_the_last_two_starting_from_r²SCAN's_orbitals": {"the start in PBEsol": 264, "r²SCAN": 378, "LAK": 558, "HSE06": 2640}, "run_times": ["r²SCAN ground state, with core levels and field gradients, in VASP, 2 runs (180 to 181 atoms): 620 to 832 s each on 16 vCPUs (AMD EPYC, Intel Xeon).", "single points with a core hole in r²SCAN, then LAK, then HSE06, in VASP, 2 runs (181 atoms): 2,351 to 5,334 s each on 16 vCPUs (AMD EPYC).", "LAK ground state, with core levels and field gradients, in VASP (181 atoms): 1,191 s on 16 vCPUs (AMD EPYC).", "HSE06 ground state, with core levels and field gradients, in VASP (181 atoms): 3,410 s on 16 vCPUs (AMD EPYC)."]}